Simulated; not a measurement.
{"formula": "C4H6ClN3Zn", "space_group": "P2_1/c", "property": "one free layer's structure and bands, and the energy to peel it off the crystal", "method": {"name": "r²SCAN+rVV10, with HSE06 for the gap that is marked so", "program": "dft", "known_error": "In our tests its exfoliation energies lay within the wide scatter of measurements for three crystals and 35% under the one measurement for a fourth, the gaps of 11 monolayers were on average a fifth narrower than tunnelling spectra give on a substrate (which itself narrows them), and the ionisation energies of three dichalcogenides were within 0.15 eV of the usual values on a substrate, so that with the narrow gaps their affinities came out 0.4 to 0.6 eV too large, while wide-gap BN's ionisation energy was 1.5 eV too small. Those tests were all without HSE06."}, "notes": ["Energies are for each Å² that the layer has in the crystal.", "The layer's values leave out spin–orbit coupling.", "The shortest contact between the crystal's layers is H–H.", "The layer was relaxed with about 14 Å of vacuum between its images, keeping its symmetry, and wasn't tested for distortions or unstable vibrations. Its cell is converged to about 0.3% by its stress, with any steps made between relaxations in fixed cells.", "The space group and the ground state are the bulk crystal's, as are the sizes of the errors in the later notes, though their warnings about the method hold for the layer too.", "The remaining notes are on the crystal's structure and ground state.", "The gap in r²SCAN+rVV10 is typically 20 to 30% too narrow, by our tests."], "caution": "Some of these results are doubtful; see the notes after them.", "values": {"exfoliation_energy_meV_per_Å2": 15.7, "exfoliation_energy_meV_per_atom": 24, "layer_band_gap_eV": 5.05, "layer_gap_is_direct": true, "layer_valence_top_at": "Γ", "layer_conduction_bottom_at": "Γ", "layer_band_gap_hse06_eV": 6.1, "layer_ionisation_energy_eV": 7.49, "layer_electron_affinity_eV": 2.44, "layer_magnetic_order": "none", "layer_thickness_between_outermost_nuclei_Å": 7.28, "layer_strain_when_freed_percent": {"least": -5.9, "greatest": 0.9}, "layer_spacing_in_the_crystal_Å": 7.26, "shortest_contact_between_layers_Å": 2.37}, "structure": {"free_layer": {"layer_group_in_its_standard_setting": "p2_1/b11", "cell": {"a": 8.676, "b": 9.843, "gamma": 90.0}, "columns": ["element", "x", "y", "height_Å"], "atoms": [["Zn", 0.0467, 0.8944, -1.5], ["Zn", 0.4533, 0.3944, -1.5], ["Zn", 0.5467, 0.6056, 1.5], ["Zn", 0.9533, 0.1056, 1.5], ["C", 0.1895, 0.5951, -3.039], ["C", 0.3105, 0.0951, -3.039], ["C", 0.2456, 0.1426, -1.752], ["C", 0.2544, 0.6426, -1.752], ["C", 0.7043, 0.1372, -1.087], ["C", 0.7957, 0.6372, -1.087], ["C", 0.7006, 0.2429, -0.033], ["C", 0.7994, 0.7429, -0.033], ["C", 0.2006, 0.2571, 0.033], ["C", 0.2994, 0.7571, 0.033], ["C", 0.2043, 0.3628, 1.087], ["C", 0.2957, 0.8628, 1.087], ["C", 0.7456, 0.3574, 1.752], ["C", 0.7544, 0.8574, 1.752], ["C", 0.6895, 0.9049, 3.039], ["C", 0.8105, 0.4049, 3.039], ["N", 0.2126, 0.7569, -1.093], ["N", 0.2874, 0.2569, -1.093], ["N", 0.1385, 0.076, -1.069], ["N", 0.3615, 0.576, -1.069], ["N", 0.6098, 0.3509, -0.07], ["N", 0.8902, 0.8509, -0.07], ["N", 0.1098, 0.1491, 0.07], ["N", 0.3902, 0.6491, 0.07], ["N", 0.6385, 0.424, 1.069], ["N", 0.8615, 0.924, 1.069], ["N", 0.7126, 0.7431, 1.093], ["N", 0.7874, 0.2431, 1.093], ["H", 0.1518, 0.681, -3.642], ["H", 0.3482, 0.181, -3.642], ["H", 0.2246, 0.0361, -3.583], ["H", 0.2754, 0.5361, -3.583], ["H", 0.0888, 0.5306, -2.87], ["H", 0.4112, 0.0306, -2.87], ["H", 0.6455, 0.173, -1.982], ["H", 0.8545, 0.673, -1.982], ["H", 0.6774, 0.6129, -1.37], ["H", 0.8226, 0.1129, -1.37], ["H", 0.6505, 0.0431, -0.741], ["H", 0.8495, 0.5431, -0.741], ["H", 0.1505, 0.4569, 0.741], ["H", 0.3495, 0.9569, 0.741], ["H", 0.1774, 0.8871, 1.37], ["H", 0.3226, 0.3871, 1.37], ["H", 0.1455, 0.327, 1.982], ["H", 0.3545, 0.827, 1.982], ["H", 0.5888, 0.9694, 2.87], ["H", 0.9112, 0.4694, 2.87], ["H", 0.7246, 0.4639, 3.583], ["H", 0.7754, 0.9639, 3.583], ["H", 0.6518, 0.819, 3.642], ["H", 0.8482, 0.319, 3.642], ["Cl", 0.5567, 0.3921, -3.486], ["Cl", 0.9433, 0.8921, -3.486], ["Cl", 0.0567, 0.1079, 3.486], ["Cl", 0.4433, 0.6079, 3.486]], "relaxed_in": "r²SCAN+rVV10"}, "bulk_crystal": {"cell": {"a": 7.356, "b": 9.218, "c": 9.758, "beta": 99.49}, "sites": [["Zn", "4e", 0.1945, 0.0575, 0.139], ["C", "4e", 0.0156, 0.6964, 0.7566], ["C", "4e", 0.1547, 0.6951, 0.8849], ["C", "4e", 0.2158, 0.2507, 0.8985], ["C", "4e", 0.3801, 0.1786, 0.4774], ["N", "4e", 0.0182, 0.6062, 0.6513], ["N", "4e", 0.1289, 0.2112, 0.2703], ["N", "4e", 0.1298, 0.1411, 0.9479], ["H", "4e", 0.2058, 0.6954, 0.4114], ["H", "4e", 0.097, 0.6526, 0.9731], ["H", "4e", 0.2714, 0.6284, 0.8686], ["H", "4e", 0.3432, 0.0788, 0.5266], ["H", "4e", 0.4457, 0.2511, 0.5589], ["H", "4e", 0.477, 0.1516, 0.4081], ["Cl", "4e", 0.4845, 0.5144, 0.6896]], "relaxed_in": "r²SCAN+rVV10", "starting_structure": "a measured one from the Crystallography Open Database"}}, "ground_state": {"method": "r²SCAN+rVV10", "program": "dft", "energy_above_hull_meV_per_atom": 124, "magnetic_order": "none"}, "notes_on_the_results": {"notes": ["The layer changes its shape when it's freed, with atoms moving by up to 0.6 Å.", "Where the edges lie is less sure than the gap, since other valleys may come close.", "In HSE06, by the DFT code, at the same positions and without spin–orbit coupling, the layer's gap is 6.10 eV, direct or nearly so. The crystal's gap in HSE06 is 6.15 eV."]}, "run_times": {"this_property": ["r²SCAN+rVV10 single point, 5 runs (60 atoms): from 9 s (36 k-points) to 17 s (9 k-points, cell with vacuum) on 16 vCPUs (AMD EPYC), summing to 65 s.", "r²SCAN+rVV10 relaxation in a fixed cell, 6 runs (60 atoms, 9 k-points, cell with vacuum): from 36 s (8 steps) to 61 s (14 steps) on 16 vCPUs (AMD EPYC), summing to 4.7 min.", "r²SCAN+rVV10 single point with band energies, 2 runs (60 atoms, 9 k-points, cell with vacuum): 31 s (bands at 10 k-points) and 42 s (bands at 26 k-points) on 16 vCPUs (AMD EPYC).", "HSE06 single point (60 atoms, 4 k-points, cell with vacuum): 41 s on 32 vCPUs (AMD EPYC).", "HSE06 single point with band energies (60 atoms, 12 k-points, bands at 2 k-points): 29 s on 32 vCPUs (Intel Xeon).", "Together these used 2.5 vCPU-hours."]}}